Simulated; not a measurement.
{"formula": "Au8SnSb2", "space_group": "P-1", "property": "plasma frequency and Fermi velocity", "method": {"name": "r²SCAN", "program": "The DFT code and BoltzTraP2 26.3.1", "known_error": "In our tests on 28 metals, its plasma frequencies missed the measured ones by 13% in the median and were mostly too high, most of all in the magnets Fe and FeSn, at 1.7 and 2.6 times the measured."}, "notes": ["The sums over the Fermi surface are at 300 K, without spin–orbit coupling. The plasma frequency is Drude's, unscreened. All electrons are taken to have one mean free path λ, which isn't calculated. Correlations that make electrons heavier are left out."], "caution": "Some of these results are doubtful; see the notes after them.", "structure": {"cell": {"a": 3.985, "b": 6.684, "c": 9.178, "alpha": 108.6, "beta": 96.99, "gamma": 88.36}, "sites": [["Au", "2i", 0.1803, 0.076, 0.7336], ["Au", "2i", 0.2794, 0.6398, 0.0839], ["Au", "2i", 0.3648, 0.1792, 0.4461], ["Au", "2i", 0.4522, 0.7212, 0.8166], ["Sn", "1a", 0, 0, 0], ["Sb", "2i", 0.1121, 0.5955, 0.3567]], "relaxed_in": "r²SCAN", "starting_structure": "a calculated one from the Alexandria database"}, "values": {"plasma_frequency_eV": 5.11, "rms_fermi_velocity_1e5_m_per_s": 7.56, "resistivity_times_mean_free_path_1e-16_ohm_m2": 15.2, "lowest_plasma_frequency_eV": 4.55, "highest_plasma_frequency_eV": 5.63, "resistivity_times_mean_free_path_along_best_axis_1e-16_ohm_m2": 12.7, "resistivity_times_mean_free_path_along_worst_axis_1e-16_ohm_m2": 19.2}, "ground_state": {"method": "r²SCAN", "program": "dft", "energy_above_hull_meV_per_atom": 76, "magnetic_order": "none"}, "notes_on_the_results": {"notes": ["The plasma frequency is 5.63 eV at 8° from the normal to the bc plane, 5.11 at 8° from [011] and 4.55 at 16° from [01−1], with a root mean square of 5.11. On their own k-mesh, these sums have 0.37 states per eV and atom at the Fermi level.", "The resistivity times λ is 12.7 × 10⁻¹⁶ Ω m² at 5° from the normal to the bc plane, 14.9 at 9° from [011] and 19.2 at 11° from [01−1], with a harmonic mean of 15.2.", "A check of the slopes at some points suggests that the interpolation makes the plasma frequency about 4% too low."]}, "run_times": {"this_property": ["r²SCAN single point with band energies, 25 runs (11 atoms, 200 k-points): from 18 s (bands at 491 k-points) to 68 s (bands at 897 k-points) on 16 vCPUs, summing to 18 min.", "BoltzTraP2, band interpolation and Boltzmann transport, 3 runs (11 atoms, 6 bands): from 7 s (182 irreducible k-points) to 20 s (1,298 irreducible k-points) on 4 vCPUs, summing to 35 s.", "BoltzTraP2, band interpolation and Boltzmann transport, 2 runs (11 atoms, 6 bands): 39 s (3,928 irreducible k-points) and 4.8 min (10,766 irreducible k-points) on 32 vCPUs (AMD EPYC).", "Together these used 7.7 vCPU-hours."]}}